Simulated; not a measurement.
{"formula": "TiSbS2", "space_group": "C2/c", "property": "Bader charges", "method": {"name": "r²SCAN, with Bader's analysis of the density", "program": "our DFT code", "known_error": "In our tests on over 100 crystals, our DFT code's and VASP's mean charges of an element differed by 0.01 e in the median, and by about 0.3 e at most, in perchlorates, where our DFT code's match a calculation with all the electrons."}, "notes": ["A Bader charge is not an oxidation state: in a salt it's usually smaller, and in an alloy it also counts how the atoms share the space.", "Our own script averages the atoms' charges, and gives any maximum of the density on a bond between two like atoms of a non-metal or metalloid to those atoms.", "Electrons between the atoms, as in an electride, count as an atom's unless the density has a maximum there.", "The values leave out spin–orbit coupling."], "structure": {"cell": {"a": 16.838, "b": 3.375, "c": 5.965, "beta": 96.16}, "sites": [["Ti", "4c", 0.25, 0.25, 0], ["Sb", "4e", 0, 0.1409, 0.25], ["S", "8f", 0.1644, 0.2445, 0.305]], "relaxed_in": "r²SCAN", "starting_structure": "a calculated one from the Alexandria database"}, "values": {"mean_charges_e": {"Ti": 1.74, "Sb": 0.4, "S": -1.07}, "mean_basin_volumes_Å3": {"Ti": 9.0, "Sb": 28.5, "S": 23.4}}, "ground_state": {"method": "r²SCAN", "program": "our DFT code", "energy_above_hull_meV_per_atom": 89, "magnetic_order": "none"}, "run_times": {"this_property": ["Our DFT code, r²SCAN single point with Bader charges (8 atoms, 540 k-points): 11 s on 16 vCPUs (Intel Xeon)."]}}